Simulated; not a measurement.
{"formula": "Ge4Se3S", "space_group": "P-1", "property": "self-trapping of a carrier as a small polaron", "of": {"carrier": "hole"}, "method": {"name": "r²SCAN+rVV10 supercell at one k-point, searched from several distortions in PBEsol, with the carrier's self-interaction avoided by taking its energy from an orbital of the distorted, neutral cell and its forces from a run with a twentieth of it", "program": "VASP 6.6.1, with our DFT code for the permittivities", "known_error": "In 34 cases in oxides and halides, of which only three were free holes, it agreed with measurement on whether a carrier traps itself."}, "notes": ["Only a few of the crystal's bonds and sites were distorted, so a trap elsewhere isn't ruled out.", "The remaining notes are on the crystal's structure and ground state.", "The gap in r²SCAN+rVV10 is typically 20 to 30% too narrow, by our tests."], "values": {"trapping_energy_eV": 0.0}, "structure": {"cell": {"a": 5.877, "b": 5.877, "c": 11.481, "alpha": 101.78, "beta": 102.24, "gamma": 100.62}, "sites": [["Ge", "2i", 0.1279, 0.2457, 0.1247], ["Ge", "2i", 0.2415, 0.6162, 0.6207], ["Ge", "2i", 0.244, 0.8698, 0.3799], ["Ge", "2i", 0.3624, 0.255, 0.8678], ["Se", "2i", 0.2074, 0.6968, 0.1511], ["Se", "2i", 0.2975, 0.8065, 0.8499], ["Se", "2i", 0.3034, 0.2988, 0.3547], ["S", "2i", 0.1889, 0.2113, 0.6501]], "relaxed_in": "r²SCAN+rVV10", "starting_structure": "an ordered model of a disordered alloy, made by putting other elements into a structure from the Materials Project or the Crystallography Open Database and relaxing it with the learned potential PET-OMat"}, "ground_state": {"method": "r²SCAN+rVV10", "program": "our DFT code", "energy_above_hull_meV_per_atom": 31, "magnetic_order": "none"}, "notes_on_the_results": {"notes": ["The supercell has 64 atoms, and its images lie 11.8 Å apart. In that cell, at one mean-value k-point, away from Γ, VASP relaxed seven starting distortions with PBEsol, in which none bound the hole, and then the likeliest of them with r²SCAN+rVV10. In r²SCAN+rVV10, at that k-point, the undistorted cell's highest filled orbital is 53% on Se, 32% on Ge and 15% on S, counting only what lies within spheres about the atoms.", "No self-trapped hole was found. From the likeliest starting structure it spread too far to count as localised in both functionals, even when the forces that it exerts on the atoms were artificially increased. So the trapping energy is given as 0. A large polaron, wider than the cell, isn't ruled out.", "A starting distortion around a single atom was calculated for Se, Ge and S. A lower state may have been missed, since the starting structures covered two of the three sites of Se and one of the four sites of Ge."]}, "run_times": {"this_property": ["Our DFT code, r²SCAN single point (16 atoms, 32 k-points): 13 s on 4 vCPUs (AMD EPYC).", "Our DFT code, r²SCAN single point (16 atoms, 140 k-points): 18 s on 16 vCPUs (AMD EPYC).", "Our DFT code, r²SCAN single point with band energies, 2 runs (16 atoms, 32 k-points): 13 s (bands at 82 k-points) and 20 s (bands at 133 k-points) on 16 vCPUs (AMD EPYC).", "Our DFT code, r²SCAN single point with band energies (16 atoms, 32 k-points, bands at 15 k-points): 17 s on 4 vCPUs (AMD EPYC).", "Our DFT code, r²SCAN DFPT Γ-point phonons, permittivity and Born charges with their ground state (16 atoms, 84 k-points, 216-point k-mesh for the density and further k-points of its own for the field's response): 7.6 min on 16 vCPUs (AMD EPYC)."]}}